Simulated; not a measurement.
{"property": "binding of a point defect to a dislocation", "host": "CdTe", "host_structure": "zinc-blende", "dislocation": "30° Shockley partial", "burgers_vector": "1/6⟨112⟩, 2.68 Å long", "line": "⟨110⟩", "glide_plane": "{111}", "core": "Cd core", "form": "glide set, unreconstructed", "defect": "interstitial Na", "series": ["Interstitials at the 30° Shockley partial (Cd core) in CdTe, by defect", "Interstitial Na at the dislocations of CdTe, by dislocation"], "definition": "The defect's energy in the perfect crystal less that at its best place found at the core, each over the same cell without it, so that a positive value means attraction. The defect is defined by the atoms added and removed, and may take any shape. The main value has the Fermi level at the middle of each method's own gap, and on each side the charge that HSE06 makes stable there, among those found. The cores' own bands keep their filling.", "cell": "A periodic cell of 576 atoms, 18.5 Å long along the line, has two straight dislocations of opposite sign, joined by a ribbon of intrinsic stacking fault. Each lies 22 Å from the nearest other, and the cell was strained to cancel its mean stress, except along the line. The two cores are chemically unlike, and can carry opposite charges, which shifts each one's electrostatic potential. One dislocation takes the defect.", "method": "Plane-wave PAW DFT in our DFT code, at 0 K, with no vibrations or spin–orbit coupling. Every run has a cutoff of 330 eV (the middle of its fade, and below the program's default for many elements), with our DFT code's larger frozen core for Cd and Te, and Gaussian smearing of 0.01 eV. r²SCAN relaxed the structures, at its own lattice. The values in HSE06 and a dielectric-dependent r²SCAN hybrid (13.3% exact exchange, which is 1/ε∞ in r²SCAN) are single points on those. Each supercell's energy follows our DFT code's search for lower electronic states, magnetic ones included. The reference is a perfect supercell of 576 atoms with the same length along the line. Forces are under 0.02 eV/Å, at the k-point (¼, ¼, ¼). Charged cells have Kumagai and Oba's correction, with r²SCAN's static permittivity (a mean of 10.7), and the two cells are aligned by the potential at the atoms farthest from the cores. A charge counts only where our own test finds its carriers bound to the defect, and not spread through the cell or along a core. A carrier that only a hybrid's own relaxation would trap is missed.", "search": "At the core the learned potential PET-MAD made 96 relaxations, from unlike hollows and other places and from random leaps. At each charge of the main search another learned potential relaxed 76 starts. In 144 more in all, the interstitial had changed places with a near atom. DFT relaxed 24 structures: the lowest of those, and at other charges its own lowest and some with a bond opened, and some for their likeness to the crystal's best. The perfect crystal was searched likewise, with 6 in DFT.", "known_errors": "This kind of calculation missed its small check against measurements. In Si, r²SCAN binds neutral O 44% and neutral B 90% more strongly than measured, and neutral Au 53% more weakly, though measurements average over sites. A weaker check of sites, mostly against images of nitride alloys, passed with 9 of 10: in eight cases in GaN, AlN and diamond (four from one experiment) r²SCAN puts the solute on the observed side of the core, as its size alone would, and in GaN it picks the dislocation that gathers more Al, but not the one that gathers more Mg. Binding energies in other hosts, and the charge levels, are unchecked. In 15 repeats, a cell with 1.8 times the atoms changed r²SCAN's binding by 0.025 eV (3%) on average, and by up to 0.08 eV (20%) for a charged dopant in GaAs. In 5, a longer line changed it by 0.016 eV (1%) on average. In 29 random cases, two searches from different seeds, one twice as wide and neither with exchanges of atoms, gave main values within 0.05 eV in 25. For a vacancy and an interstitial in SiC they differed by 0.6 and 0.7 eV (19 and 66%). In 6 cases the energy at some charge differed by over 0.1 eV, so the other charges and the levels are less sure. On 67 bindings in 14 semiconductors, r²SCAN in VASP differed by 0.024 eV (2%) on average, and at most by 0.18 eV (43%), for Cu in InP. That leaves out five in which VASP ended in another spin state, and those in which it gave no value. In 58 tests of r²SCAN, PBEsol and RPBE on small cells, these settings gave forces within 0.5% of those at 600 eV with the default cores.", "doubts": ["A charged defect's binding here includes the electrostatic potential of a charged line, which depends on the distance to the other core, and in a real crystal on its screening.", "Some of these results are doubtful; see the notes after them."], "charge": {"at_the_core": 1, "in_the_perfect_crystal": 1}, "binding_energy_eV": {"r²SCAN": -0.1, "HSE06": -0.1, "dielectric-dependent r²SCAN hybrid": -0.1}, "agreement": "All find repulsion. They span 0.00 eV, or 0% of their mean size.", "by_charge": {"+3": {"r²SCAN at the core": "not calculated", "r²SCAN in the perfect crystal": "leaves holes in a band"}, "+1": {"r²SCAN at the core": "6 Cd + 6 Te at 3.09–3.83 Å, 0.0 μB", "r²SCAN in the perfect crystal": "4 Cd + 6 Te at 3.07–3.25 Å, 0.0 μB", "binding_eV": {"r²SCAN": -0.1, "HSE06": -0.1}}, "0": {"r²SCAN at the core": "4 Te + 5 Cd at 3.13–3.90 Å, 1.0 μB", "r²SCAN in the perfect crystal": "leaves electrons in a band"}, "−1": {"r²SCAN at the core": "4 Te + 5 Cd at 3.10–3.83 Å, 0.0 μB", "r²SCAN in the perfect crystal": "leaves electrons in a band"}, "−3": {"r²SCAN at the core": "6 Te + 5 Cd at 3.22–3.95 Å, 0.0 μB, but not stable while the clean core is neutral, so the core itself may hold these carriers", "r²SCAN in the perfect crystal": "not calculated"}}, "charge_levels": {"about": "Transitions between the charges that count, in eV above the perfect crystal's valence edge, so with no shallow, hydrogen-like ones. HSE06 has only the charges that r²SCAN makes stable in or near its gap, at the core or in the crystal. The core's are given only within the window in which the clean core stays neutral, as judged by the clean array's bands and by opening or forming a bond to trap two carriers, with like trials of one.", "r²SCAN": {"crystal's_gap": 1.17, "in_the_perfect_crystal": "none found", "window": [0.36, 1.12], "at_the_core": {"+1/−1": 0.86}, "binding_eV_with_the_Fermi_level_at_the_window's_ends": [-0.1, 0.43]}, "HSE06": {"crystal's_gap": 1.52, "in_the_perfect_crystal": "none found", "window": [0.38, 1.46], "at_the_core": {"+1/−1": 1.17}, "binding_eV_with_the_Fermi_level_at_the_window's_ends": [-0.1, 0.48]}}, "by_place": {"about": "r²SCAN's binding at each unlike place that it relaxed, with the charge +1 there and in the perfect crystal.", "columns": ["x from the core's middle (Å)", "y", "the clean site's volume (% over the crystal's)", "nearest atoms", "binding (eV)"], "rows": [[5.0, -2.8, 2.0, "6 Cd + 6 Te at 3.09–3.83 Å", -0.1], [5.2, 1.1, -0.3, "6 Te + 5 Cd at 3.03–3.74 Å", -0.12], [2.1, -6.8, 1.3, "4 Cd + 6 Te at 3.05–3.34 Å", -0.19], [0.6, -2.6, 5.3, "6 Te + 4 Cd at 3.15–3.83 Å", -0.21], [-5.1, 0.8, -0.7, "4 Cd + 6 Te at 3.03–3.32 Å", -0.26], [-3.5, -3.0, 1.4, "4 Cd + 6 Te at 3.06–3.38 Å", -0.29], [-0.3, -2.0, 5.1, "4 Te + 4 Cd at 3.03–3.57 Å", -0.33], [0.5, 0.5, 5.6, "5 Te + 4 Cd at 3.08–3.77 Å", -0.55]]}, "structures_in_r²SCAN": {"about": "Of the main states. Atoms are given in Å from the guest, with z along the line, and at the core y normal to {111}. The crystal's nearest neighbours are 2.84 Å apart. An interstitial's clean site is the six nearest atoms of the clean cell. A Löwdin charge depends on its basis, and suits only a comparison of the two places.", "clean_core": {"period_ang": 4.64, "in_9.27_ang_of_line": {"rings_of_3_4_5_or_7_atoms": {}, "atoms_without_their_four_usual_neighbours": {"Cd bonded to 3 Te": 2}}, "shortest_and_longest_bonds_ang": {"Cd–Te": [2.75, 2.91]}, "least_and_greatest_bond_angle_deg": [93, 125]}, "at_the_core": {"ang_from_the_core's_middle": 5.7, "side": "away from the extra half-plane (stretched)", "clean_site's_Voronoi_volume_percent_over_the_crystal's": 2.0, "electron's_potential_energy_at_the_clean_site_over_the_far_atoms'_eV": -0.27, "nearest_atoms": "6 Cd + 6 Te at 3.09–3.83 Å", "host_atoms_that_moved_over_0.3_bonds": 0, "Lowdin_charge_e": 0.59, "moment_added_to_the_cell_muB": 0.0, "charge_correction_eV": 0.06, "atoms": ["Na 0.00 0.00 0.00", "Cd 1.36 -1.36 2.41", "Te 1.42 1.62 -2.25", "Te -2.65 1.65 0.07", "Cd 1.35 -1.29 -2.58", "Te 1.40 1.57 2.42", "Cd -3.00 -1.29 -0.19", "Te -1.45 -2.13 2.11", "Te 2.54 -2.15 -0.10", "Te -1.45 -2.11 -2.48", "Cd -1.22 2.69 -2.27", "Cd -1.22 2.66 2.45", "Cd 2.79 2.62 0.11"]}, "in_the_perfect_crystal": {"nearest_atoms": "4 Cd + 6 Te at 3.07–3.25 Å", "host_atoms_that_moved_over_0.3_bonds": 0, "Lowdin_charge_e": 0.57, "moment_added_to_the_cell_muB": 0.0, "charge_correction_eV": 0.06, "atoms": ["Na 0.00 0.00 0.00", "Cd 1.45 -1.03 2.51", "Cd -2.90 -1.03 0.00", "Cd 1.45 -1.03 -2.51", "Cd 0.00 3.08 0.00", "Te -2.65 1.87 0.00", "Te -1.32 -1.88 2.29", "Te 1.33 1.87 2.29", "Te -1.32 -1.88 -2.30", "Te 1.33 1.87 -2.30", "Te 2.65 -1.87 0.00"]}}, "notes_on_the_results": {"doubts": ["The defect is hardly bound or is repelled, so the value is only that of the best place tried, 6 Å from the core's middle, and would tend to zero farther out."]}, "run_times": ["r²SCAN relaxation of the host alone in the dipole's cell, with a search for lower electronic states, in our DFT code (576 atoms): 81 s on one H200.", "a search of a defect's sites and shapes, with the learned potential PET-MAD, 2 runs (576 atoms): 139 to 403 s each on 16 vCPUs (AMD EPYC, Intel Xeon).", "r²SCAN relaxation of the defect in the dipole's cell, with a search for lower electronic states, in our DFT code, 24 runs (577 atoms): 71 to 157 s each on one H100.", "relaxations with a learned potential, and not DFT, 13 runs (577 atoms): 4 to 17 s each on one shared H100.", "r²SCAN relaxation of the host after the guest has left, in the dipole's cell, with a search for lower electronic states, in our DFT code, 3 runs (576 atoms): 89 to 108 s each on one H100.", "HSE06 single point of the defect in the dipole's cell, with a search for lower electronic states, in our DFT code, 4 runs (577 atoms): 163 to 183 s each on one H100.", "HSE06 single point of the host alone in the dipole's cell, with a search for lower electronic states, in our DFT code (576 atoms): 143 s on one H200.", "r²SCAN relaxation of carriers that the clean core traps, in the dipole's cell, with a search for lower electronic states, in our DFT code, 2 runs (576 atoms): 77 to 381 s each on one H200.", "r²SCAN relaxation of carriers that the clean core traps, in the dipole's cell, with a search for lower electronic states, in our DFT code, 4 runs (576 atoms): 81 to 231 s each on one H100.", "dielectric-dependent r²SCAN hybrid single point of the defect in the dipole's cell, with a search for lower electronic states, in our DFT code (577 atoms): 231 s on one H100.", "dielectric-dependent r²SCAN hybrid single point of the host alone in the dipole's cell, with a search for lower electronic states, in our DFT code (576 atoms): 204 s on one H200.", "r²SCAN relaxation of the host alone in the perfect supercell, with a search for lower electronic states, in our DFT code (576 atoms): 61 s on one H100.", "r²SCAN relaxation of the defect in the perfect supercell, with a search for lower electronic states, in our DFT code, 6 runs (577 atoms): 67 to 79 s each on one H100.", "HSE06 single point of the defect in the perfect supercell, with a search for lower electronic states, in our DFT code (577 atoms): 163 s on one H100.", "HSE06 single point of the host alone in the perfect supercell, with a search for lower electronic states, in our DFT code (576 atoms): 135 s on one H200.", "dielectric-dependent r²SCAN hybrid single point of the defect in the perfect supercell, with a search for lower electronic states, in our DFT code (577 atoms): 231 s on one H100.", "dielectric-dependent r²SCAN hybrid single point of the host alone in the perfect supercell, with a search for lower electronic states, in our DFT code (576 atoms): 201 s on one H200."]}